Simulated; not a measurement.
{"formula": "PtIn3Ga", "space_group": "C2/m", "property": "electric field gradients and quadrupole couplings", "method": {"name": "r²SCAN", "program": "dft", "known_error": "These runs use's own PAW data, which differ from the ground state's."}, "notes": ["The gradients are for atoms at rest. Vzz is the tensor's principal value of largest size. A coupling is the size of eQVzz/h, for the isotope's tabulated quadrupole moment Q (Stone, IAEA, INDC(NDS)-0833, 2021). A site's number counts its element's sites in the structure's order.", "Spin–orbit coupling is left out, which can move the gradients at and beside Pt and In. In our tests it moved some heavy elements' by next to nothing, and Bi's in Bi₂Se₃ by over half.", "We haven't compared a gradient at Pt with measurement, so the known error doesn't cover it."], "caution": "Some of these results are doubtful; see the notes after them.", "structure": {"cell": {"a": 9.49, "b": 8.846, "c": 6.504, "beta": 124.01}, "sites": [["Pt", "4i", 0.2394, 0, 0.3407], ["In", "4i", 0.4627, 0, 0.1961], ["In", "8j", 0.2026, 0.195, 0.6716], ["Ga", "4i", 0.0759, 0, 0.8673]], "relaxed_in": "r²SCAN", "starting_structure": "a calculated one from the Alexandria database"}, "values": {"sites": {"Pt": {"Vzz_1e21_V_per_m2": 6.3, "asymmetry": 0.2, "Vzz_axis": "towards a neighbouring In"}, "In1": {"Vzz_1e21_V_per_m2": 16.2, "asymmetry": 0.1, "isotope": "115In", "quadrupole_coupling_size_MHz": 302, "highest_NQR_line_MHz": 50.3}, "In2": {"Vzz_1e21_V_per_m2": 15.5, "asymmetry": 0.81, "isotope": "115In", "quadrupole_coupling_size_MHz": 290, "highest_NQR_line_MHz": 45.6}, "Ga": {"Vzz_1e21_V_per_m2": 8.84, "asymmetry": 0.17, "isotope": "69Ga", "quadrupole_coupling_size_MHz": 36.6, "highest_NQR_line_MHz": 18.4}}}, "ground_state": {"method": "r²SCAN", "program": "dft", "energy_above_hull_meV_per_atom": 105, "magnetic_order": "none"}, "notes_on_the_results": {"notes": ["At Pt, a coarser mesh of k-points changes the gradient by 7%.", "By Löwdin's projections in the DFT code, Pt's d orbitals hold 9.06 electrons, and dxy + dx²−y² − (dxz + dyz)/2 − dz² is 0.00, with z along the axis of Vzz. These counts move charge from anions to cations, so they compare only between sites with like neighbours, and to about 0.03 electron. A positive imbalance makes Vzz more positive, but uneven p orbitals, which aren't counted, often outweigh it.", "The gradient at Pt is what is left of large parts that cancel.", "At In1, In2 and Ga, a coarser mesh of k-points may change the gradient by up to a quarter, or by 0.04 × 10²¹ V/m² where it is small.", "Where the asymmetry is near 1, Vzz's sign and axis say little."]}, "run_times": {"this_property": ["r²SCAN single point with electric field gradients (10 atoms, 1,859 k-points): 40 s on 16 vCPUs (Intel Xeon).", "r²SCAN single point with electric field gradients on a coarser k-mesh as a check (10 atoms, 800 k-points): 98 s on 4 vCPUs (Intel Xeon).", "r²SCAN single point (10 atoms, 392 k-points): 17 s on 16 vCPUs (AMD EPYC).", "Together these used 22 vCPU-minutes."]}}